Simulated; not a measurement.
{"step": "IrCl* → Ir* + Cl*", "covered_by": "CO*, 8 in the cell, or 7.8 a nm²", "face": "Ir(111)", "about": "Part of a network of reactions for the thermal atomic layer deposition of Ir on itself. The slab was cut from the crystal at rev-vdW-DF2's lattice (a = 3.859 Å), and is 11.1 Å thick, with its lowest 67% of atoms held. In rev-vdW-DF2's tests of this slab with Cl, CO and an adatom, a finer k-mesh than the energies' moved an energy of adsorption by up to 0.02 eV (1.0%), a wider cell (where the site was the same) by 0.05 eV (2.3%), and more held layers by 0.06 eV (2.9%), where the percentages are of those energies' mean size.", "method": "Plane-wave PAW DFT in our DFT code. rev-vdW-DF2 made the structures and vibrations, from starts that learned potentials proposed, and r²SCAN+rVV10, optB88-vdW and RPBE are single points on those structures. optB88-vdW is close kin to rev-vdW-DF2, so their agreement shows little. RPBE has no dispersion, so it binds large fragments too weakly, to the slab and to each other. A star marks what is adsorbed. Energies are electronic, with no zero-point energy unless they say so. PET-MAD ran with D3 dispersion. The slab is Ir96, with its lowest 64 atoms held, in a cell of 1.03 nm² by 27.5 Å, with a dipole correction. Its k-mesh is 2×2 shifted for structures and 3×3 shifted for energies, which are extrapolated from a Gaussian smearing of 0.2 eV. Each energy had a search for lower electronic states. rev-vdW-DF2's also tested for a magnet, and the other methods have spin only where it found one. In a bond or a structure the slab's atoms are marked (s) and the layer's (l), and z is from the slab's highest atom under the layer alone. Atoms count as bonded within 1.22 times the sum of their covalent radii plus 0.1 Å, and hollows of different stacking aren't told apart. Wavenumbers are with the slab held still, so by the reduced mass the stretch of a bond to one of its atoms is too low, by up to about half where that atom is much the lighter. The layer is held still too, so the stretch of a heavy atom's bond to one of its light atoms can be several times too low. The layer's copies are spectators, and whatever the equation names is added to them. Every structure has that same count, which stay whole on the slab but are arranged anew, and its energy is taken against the layer alone, as its own search arranged it, which needn't be the lowest way. What is added can squeeze the spectators into the rest of a small cell, which can cost more than on a wide face at this coverage. Only a metal atom that is added, bare or in a complex, may bond to spectators, and not if one of its ligands is their like. Any other bond to one counts as another species, and so as another step. Whether such a layer would form, or last at a process's temperature, isn't tested here. Each reactant and product is at its lowest found, in a cell of its own with the whole layer.", "the_layer_alone_in_rev-vdW-DF2": {"copies_by_their_bonds": {"C to 1 Ir": 8}}, "search": "The learned potential PET-MAD began 18 scans and 40 guesses with the bonds half made, tried tops in 64 further arrangements of the spectators, and refined the lowest. DFT tried 3 of its lowest paths, and a lower one may exist. Moves between sites, of the spectators too, are taken to be faster than the step.", "known_errors": ["Against 15 barriers of small molecules on Ru, Rh, Ir and NiAl, derived from measurements (three are those of functionals that match molecular beams, one of them RPBE), the mean absolute error was 0.41 eV (46% of the mean size) in rev-vdW-DF2, 0.50 (55%) in r²SCAN+rVV10, 0.35 (39%) in optB88-vdW and 0.16 (18%) in RPBE. On average rev-vdW-DF2 put the 7 from the gas 0.56 eV (77%) too low, the 5 splittings on the surface 0.29 eV (31%) too low and the 3 recombinations 0.28 eV (22%) too high. In rev-vdW-DF2, 29 differences between them of over 0.2 eV (0.87 on average) were 58% off, and 86% had the right sign. So rev-vdW-DF2 missed our pass mark (0.2 eV and 25%, with differences under 50% off and 85% right in sign). RPBE met it. Trends between faces are barely tested. No measured case had a halogen, a precursor or a large ligand, or was on Mo or a silicide.", "In all 26 whole reactions that were checked against tabulated enthalpies (of metal halides, carbonyls and RuO₄), all four methods put the way from the gaseous precursor to the film too far uphill, by a mean 1.6 to 1.9 eV a molecule (47% to 57% of the mean size). Their spread doesn't show this error, and how it's shared among the steps is unknown.", "That check is of clean faces. Among spectators only two values were checked, water's binding among O on Ru and CO's barrier to burning among O on Rh (with 0.44 of a layer, against the measured 0.5), and the mean absolute error was 0.18 eV (20% of the mean size) in rev-vdW-DF2, 0.33 (37%) in r²SCAN+rVV10, 0.18 (21%) in optB88-vdW and 0.27 (30%) in RPBE. These are too few for a pass.", "A lower arrangement may exist. A fragment that is no step's reactant has seldom had such a start.", "Of 161 random states and tops on covered faces, a search twice as long from another seed found one lower by over 0.1 eV for 29 (18%), by 1.12 eV at most, and only a higher one for 25. It found one for 1 of the 2 that had none.", "In 14 random cases with no spin in the narrower cells, VASP's r²SCAN+rVV10 gave the saddles' heights over their two ends within 0.008 eV of this program's on average (1.0% of their mean size), and 0.04 eV at worst."], "outcome": "The top is a saddle that was converged on DFT's forces, with a negative curvature along its mode. DFT relaxations from its two sides gave the structures before and after it. Those could stop at 0.05 eV/Å, so either may be a shelf and no true minimum.", "top_above_the_reactants_eV": {"covered": {"rev-vdW-DF2": 1.38, "r²SCAN+rVV10": 1.32, "optB88-vdW": 1.41, "RPBE": 1.87, "range": "0.55 eV, 37% of their mean size (0.09 eV without RPBE)"}, "clean": {"rev-vdW-DF2": 1.1, "r²SCAN+rVV10": 1.14, "optB88-vdW": 1.09, "RPBE": 1.41}}, "top_above_the_products_eV": {"covered": {"rev-vdW-DF2": 0.64, "r²SCAN+rVV10": 0.56, "optB88-vdW": 0.63, "RPBE": 0.74, "range": "0.18 eV, 28% of their mean size (0.08 eV without RPBE)"}, "clean": {"rev-vdW-DF2": 0.24, "r²SCAN+rVV10": 0.29, "optB88-vdW": 0.18, "RPBE": 0.16}}, "reaction_energy_eV": {"covered": {"rev-vdW-DF2": 0.74, "r²SCAN+rVV10": 0.76, "optB88-vdW": 0.77, "RPBE": 1.13, "range": "0.39 eV, 46% of their mean size (0.03 eV without RPBE)", "signs": "agree"}, "clean": {"rev-vdW-DF2": 0.87, "r²SCAN+rVV10": 0.85, "optB88-vdW": 0.91, "RPBE": 1.25}}, "rise_of_the_top_from_the_clean_face_eV": {"rev-vdW-DF2": 0.95, "r²SCAN+rVV10": 0.86, "optB88-vdW": 0.96, "RPBE": 1.54, "range": "0.68 eV, 63% of their mean size (0.10 eV without RPBE)", "signs": "agree"}, "rates": {"about": "By transition-state theory, at kT/h over the highest in free energy of the top and the two sides, with no tunnelling, diffusion or count of equivalent paths. Where two fragments meet, a constant is per site, and is to be multiplied by both coverages. The adsorbate's atoms vibrate harmonically on a rigid slab, with imaginary modes and those under 50 cm⁻¹ raised to that, which understates the entropy of what is loosely bound. They leave out the layer's own vibrations and the entropy of its arrangements.", "°C": [200, 300, 400], "forward": {"rev-vdW-DF2_zero_point_change_to_the_top_eV": -0.01, "rev-vdW-DF2_prefactor_over_the_top_at_300_°C_per_s": "1.5e+12", "log10_rate_constant_per_s": {"rev-vdW-DF2": [-2.4, 0.1, 1.9], "r²SCAN+rVV10": [-1.7, 0.7, 2.4], "optB88-vdW": [-2.7, -0.1, 1.7], "RPBE": [-7.7, -4.2, -1.8], "range": [6.0, 4.9, 4.2], "range_without_RPBE": [1.0, 0.8, 0.7]}}, "backward": {"rev-vdW-DF2_zero_point_change_to_the_top_eV": -0.01, "rev-vdW-DF2_prefactor_over_the_top_at_300_°C_per_s": "6.6e+12", "log10_rate_constant_per_s": {"rev-vdW-DF2": [6.1, 7.3, 8.1], "r²SCAN+rVV10": [7.0, 8.0, 8.7], "optB88-vdW": [6.2, 7.4, 8.2], "RPBE": [5.0, 6.4, 7.4], "range": [2.0, 1.6, 1.3], "range_without_RPBE": [0.9, 0.7, 0.6]}}}, "in_rev-vdW-DF2": {"apart": {"IrCl*": "Ir to 3 Ir", "Ir*": "Ir to 4 Ir; Ir to a spectator's C (×2)", "Cl*": "Cl to 2 Ir"}, "along_the_path": {"before": {"eV_against_the_top_on_the_structures_mesh": -1.07, "parting_Ir1–Cl2_Å": 2.19, "bonded": "Ir to 3 Ir"}, "top": {"eV_against_the_top_on_the_structures_mesh": 0.0, "parting_Ir1–Cl2_Å": 3.16, "bonded": "Ir to 3 Ir; Cl to 2 Ir"}, "after": {"eV_against_the_top_on_the_structures_mesh": -0.03, "parting_Ir1–Cl2_Å": 3.53, "bonded": "Ir to 3 Ir; Cl to 2 Ir"}}, "at_the_top": {"bonds_to_the_slab_Å": {"Ir1–Ir(s)": [2.46, 2.5, 2.56], "Cl2–Ir(s)": [2.45, 2.79]}, "bader_charge_e": -0.3, "bader_charges_e": {"Ir1": 0.08, "Cl2": -0.38}, "work_function_eV": {"the_layer_alone": 6.23, "with_it": 6.0}, "wavenumbers_cm-1": "72i 69 83 113 165 224", "to_the_nearest_spectators_Å": ["Ir1–C(l) 2.86", "Ir1–C(l) 2.95", "Cl2–C(l) 3.22"], "structure_Å": "Ir1 0.00 0.00 1.70; Cl2 3.08 0.65 1.99; Ir(s) -1.51 -0.78 -0.22; Ir(s) 1.24 -0.80 -0.28; Ir(s) -0.14 1.59 -0.22; Ir(s) 3.92 -0.78 -0.26; Ir(s) 2.59 1.55 -0.24; C(l) -0.06 -2.86 1.80; C(l) -2.56 1.48 1.81; C(l) 3.91 3.76 1.80"}}, "run_times": ["a search for a fragment's layers with the learned potential PET-MAD (136 atoms): 3,047 s on 16 vCPUs (AMD EPYC).", "anneals by molecular dynamics, and relaxations with a learned potential, and not DFT (112 atoms): 83 s on one shared H100.", "relaxations with a learned potential, and not DFT (112 atoms): 2 s on one shared H100.", "rev-vdW-DF2 relaxation of a slab in our DFT code, 5 runs (112 atoms): 79 to 128 s each on 16 vCPUs (AMD EPYC, Intel Xeon).", "rev-vdW-DF2 single point on a slab in our DFT code, with a search for lower electronic states, 3 runs (112 to 114 atoms): 47 to 742 s each on 16 vCPUs (AMD EPYC).", "a search for a fragment's poses with the learned potential PET-MAD (98 atoms): 146 s on 16 vCPUs (AMD EPYC).", "a search for a step's saddles with the learned potential PET-MAD, 2 runs (98 to 114 atoms): 763 to 1,421 s each on 16 vCPUs (AMD EPYC, Intel Xeon).", "a search for a fragment's poses among spectators with the learned potential PET-MAD (114 atoms): 328 s on 16 vCPUs (Intel Xeon).", "rev-vdW-DF2 search for a saddle and its ends in our DFT code, with the learned potential PET-MAD choosing the steps (114 atoms): 3,638 s on 16 vCPUs (Intel Xeon).", "r²SCAN+rVV10 single point on a slab in our DFT code, with a search for lower electronic states, 2 runs (112 to 114 atoms): 323 to 358 s each on 16 vCPUs (AMD EPYC).", "optB88-vdW single point on a slab in our DFT code, with a search for lower electronic states, 2 runs (112 to 114 atoms): 72 to 79 s each on 16 vCPUs (AMD EPYC).", "RPBE single point on a slab in our DFT code, with a search for lower electronic states, 2 runs (112 to 114 atoms): 49 to 238 s each on 16 vCPUs (AMD EPYC, Intel Xeon).", "rev-vdW-DF2 force constants of an adsorbate by finite differences in our DFT code (114 atoms): 314 s on 16 vCPUs (AMD EPYC)."]}